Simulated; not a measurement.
{"property": "hyperfine couplings of a paramagnetic defect, as ESR and ENDOR would see them", "host": "wurtzite ZnO", "formula": "ZnO", "defect": "Rh on a site of Zn", "symbol": "Rh_Zn", "charge": 1, "spin_S": "1", "method": "Every coupling is calculated by DFT, and not measured, in the plane-wave PAW program VASP 6.6.1 (a patched build), with the tensors as in Szász, Hornos, Marsman and Gali (Phys. Rev. B 88, 075202). Each is under its method's name: the screened hybrid HSE06; DD-PBE0, an unscreened hybrid with a share of 1/ε∞ = 0.229 of exact exchange (with ε∞ from r²SCAN in our DFT code); the meta-GGA r²SCAN; or the GGA PBEsol. With less exact exchange a trapped carrier tends to spread further. The cell has 140 sites, on r²SCAN's lattice from our DFT code, with the Γ point alone, a cutoff of 400 eV and the PAW files O, Rh_sv_GW and Zn_GW. The starting structure and the spin came from an earlier search over sites, shapes and spins, in r²SCAN and HSE06 in our DFT code. HSE06 relaxed it at that spin, aiming at forces under 0.05 eV/Å. Each method was then made self-consistent at that one structure and spin, from HSE06's orbitals. To show the one k-point's error, which is probably smaller in the hybrids, PBEsol was also run on a 2×2×2 Monkhorst–Pack mesh. The contact term includes VASP's perturbative term for the core's polarisation at O and Rh, which VASP finds with a GGA's potential in every method. It leaves out the frozen core's polarisation at Zn. No zero-field splitting is given, since this method can't give one for spins on heavier atoms or on separate anions. The calculation is scalar-relativistic, with no spin–orbit coupling, and so has no g shift and no orbital term. It has no vibrations either. Nuclear spins, moments and abundances are from EasySpin's table, after Stone (IAEA INDC(NDS)-0658 and 0650). For Zn the quadrupole moment is from Stone's later table (INDC(NDS)-0833).", "lab_check": "For transition-metal guests' own nuclei, the method missed its check against 28 measured couplings: HSE06's median error in a coupling's size was 39%, with 8 within 30%. DD-PBE0's was 39%, r²SCAN's 51% and PBEsol's 48%. Even the 16 d³ and d⁵ ions of V to Fe, which have little orbital moment, were all too small in size in HSE06, by 30 to 57%. The 5 d⁷ and d⁸ ions of Co, Ni and Cu, whose orbital term is left out, were all too large, by 15 to 216%. For nuclei other than transition-metal guests' own, the method passed its check against 73 measured couplings of 45 centres: HSE06's median error in a coupling's size was 7%, with 65 within 30%. DD-PBE0's was 7%, r²SCAN's 10% and PBEsol's 19%. HSE06's median error in 16 measured quadrupole couplings' sizes was 8%, and 58 of 71 centres had the point group of their source's model. Signs weren't checked, and many of the measured values were read from abstracts or from others' tables. Another 8 measured centres have no finished calculation.", "known_error": "In tests in HSE06 on a few centres, the largest coupling of the atom with the most spin changed by up to 7% in a cell twice as large (5 centres, in SiC, AlN, Si₃N₄ and HfO₂), by up to 3% with a higher cutoff and finer grids (9 centres), and by under 1% when relaxed further (10). In the first two of those tests, weaker couplings changed by up to 11% and 6%. All of those were at the Γ point. For five more centres in smaller cells of InGaZnO₄, In₂O₃ and ZnO, three of them at a mean-value point, the higher cutoff and finer grids changed none by over 4%. In narrower gaps the spin reaches further, and the errors are larger: for Se⁺ in Si, in PBEsol, 512 sites on a mesh changed the nearest Si's coupling by about 20%, and a weaker one by over a factor of two. Each PAW file was tested on a few small radicals or free ions, against all-electron X2C in PySCF in the same functional, with the coupling's operator by our own code. Each isotope below has VASP's error in a for the worst test with s-like spin, and for the worst with pure p or d spin, whose a comes from polarisation alone, where there was such a test. Those errors are percentages of the all-electron HSE06 value, and a positive one lies on the side away from zero. With p or d spin, much of r²SCAN's and PBEsol's difference from HSE06 in a is this error in the core's treatment, so b and the atoms' spins compare the functionals more fairly. The field gradients weren't tested in that way. Quadrupole couplings of B, Zn, Ga, Ge and In may be somewhat off. Searching 47 defects again, with three times the random moves, found a state that was over 0.1 eV lower at 5 of their 154 stable charges (3%), all in oxides.", "definitions": "Couplings are for H = S·A·I, with the state's whole spin S, and include the sign of the isotope's magnetic moment. The isotropic part a is the contact term. The axial part b is half of the dipolar principal value of largest size, so an axial tensor has a + 2b along its axis and a − b across it. At g = 2, 28.0 MHz splits a line by 1 mT. Vzz is the electric field gradient's principal value of largest size, and η is |Vxx − Vyy|/|Vzz|. In the methods other than HSE06, b and Vzz are from the principal values whose axes lie nearest to HSE06's. An atom's spin is the net spin, in electrons, of all the space that is nearer to it than to any other atom, so a vacancy's is shared among its neighbours. The parts by angular momentum are those within its PAW sphere, which misses much of a diffuse orbital and can take in some of a neighbour's. Places are in Å from the defect's middle. They and the axes are in the Cartesian frame of the primitive cell below. A small v is a vacancy.", "notes": ["Spin lies in the d shell of Rh. Except in high-spin d⁵ and octahedral d³, the missing orbital term can change its couplings by up to a factor of three, or even their sign."], "structure_in_HSE06": {"in_words": "One Rh lies 0.32 Å from a 4-fold site of Zn, with 5 O at 2.04 to 2.08 Å. Of the host's other atoms, these have drawn apart: Zn–O from 1.98 to 3.23 Å.", "atoms_as_element_x_y_z_spin": ["Rh 0.00 0.00 0.00 1.45", "O -0.01 -2.03 -0.24 0.17", "O 1.75 1.02 -0.23 0.17", "O -1.75 1.02 -0.23 0.17", "O 0.00 0.00 2.07 0.00", "O 0.00 0.00 -2.08 -0.02"]}, "spin_on_all_atoms_by_element": {"HSE06": {"O": 0.51, "Rh": 1.45, "Zn": 0.04}, "DD-PBE0": {"O": 0.52, "Rh": 1.44, "Zn": 0.04}, "r²SCAN": {"O": 0.55, "Rh": 1.4, "Zn": 0.06}, "PBEsol": {"O": 0.62, "Rh": 1.28, "Zn": 0.1}, "PBEsol on the mesh": {"O": 0.61, "Rh": 1.3, "Zn": 0.1}}, "isotopes": {"¹⁰³Rh": {"I": "1/2", "γ/2π_MHz/T": -1.348, "natural_abundance_percent": 100.0, "tests_on_radicals": {"with pure d spin": {"all_electron_a_in_HSE06_MHz": 95.3, "VASP's_error_percent": {"HSE06": 2, "r²SCAN": 7, "PBEsol": 1}}}}, "¹⁷O": {"I": "5/2", "γ/2π_MHz/T": -5.774, "Q_barn": -0.0256, "natural_abundance_percent": 0.038, "tests_on_radicals": {"with s-like spin": {"all_electron_a_in_HSE06_MHz": -275, "VASP's_error_percent": {"HSE06": 3, "r²SCAN": 15, "PBEsol": 6}}, "with pure p spin": {"all_electron_a_in_HSE06_MHz": -58.8, "VASP's_error_percent": {"HSE06": 5, "r²SCAN": 69, "PBEsol": 19}}, "VASP's_error_in_b_in_HSE06_percent": 2}}, "⁶⁷Zn": {"I": "5/2", "γ/2π_MHz/T": 2.669, "Q_barn": 0.122, "natural_abundance_percent": 4.1, "tests_on_radicals": {"with s-like spin": {"all_electron_a_in_HSE06_MHz": 577, "VASP's_error_percent": {"HSE06": -2, "r²SCAN": -1, "PBEsol": 0}}, "VASP's_error_in_b_in_HSE06_percent": 3}}}, "about_the_shells": "No symmetry was imposed on the runs. The approximate point group has those of the crystal's operations that keep the nearby atoms within 0.07 Å (0.2 Å in a flexible network, if its bonds match), and the main spins and their couplings within 15%, in HSE06 or on a mesh if one was run. Spins and tensors are averaged over it, since the supercell and its k-point often have less symmetry than the defect. Where they split like nuclei by more than that, the group found is too low. A shell is the nuclei of one element that lie about as far from the defect's middle and whose principal values match within about 5% of the largest, by symmetry or by chance. Its values are their mean, and its place, neighbours and axis are those of one of them. Only the defect's own atoms, those with the most spin and the most strongly coupled are given, and none that lies nearly as close to the defect's image in the next cell. The values are for one frozen structure, whose spin can be gathered on fewer atoms than ESR finds. A real centre that hops or tunnels between like distortions shows their average, and one on another of the host's sites may differ.", "approximate_point_group": "C3v", "shells": [{"nucleus": "¹⁰³Rh", "count": 1, "role": "the defect's own and the one with the most spin in HSE06", "place_Å": "0.00 0.00 0.00", "neighbours": "5 O at 2.04 to 2.08 Å", "spin_on_each_atom": {"HSE06": 1.453, "DD-PBE0": 1.444, "r²SCAN": 1.4, "PBEsol": 1.284, "PBEsol on the mesh": 1.298}, "spin_in_its_sphere_in_HSE06": {"s": 0.002, "p": 0.032, "d": 1.346, "f": 0.001}, "isotropic_a_MHz": {"HSE06": 55.0, "DD-PBE0": 55.0, "r²SCAN": 59.6, "PBEsol": 29.9, "PBEsol on the mesh": 30.1}, "core's_part_of_a_in_HSE06_MHz": 14.2, "axial_b_MHz": {"HSE06": 24.9, "DD-PBE0": 24.7, "r²SCAN": 22.4, "PBEsol": 22.3, "PBEsol on the mesh": 22.5}, "principal_values_in_HSE06_MHz": [105, 30.1, 30.1], "axis_of_b_in_HSE06": "0.00 0.00 1.00"}, {"nucleus": "¹⁷O", "count": 3, "place_Å": "-1.75 1.02 -0.23", "from_the_nearest_atom_with_the_most_spin_Å": 2.04, "neighbours": "3 Zn at 1.97 to 2.01 Å and 1 Rh at 2.04 Å", "spin_on_each_atom": {"HSE06": 0.172, "DD-PBE0": 0.173, "r²SCAN": 0.18, "PBEsol": 0.187, "PBEsol on the mesh": 0.184}, "spin_in_its_sphere_in_HSE06": {"s": 0.007, "p": 0.133}, "isotropic_a_MHz": {"HSE06": -27.9, "DD-PBE0": -27.5, "r²SCAN": -33.3, "PBEsol": -23.1, "PBEsol on the mesh": -23.8}, "core's_part_of_a_in_HSE06_MHz": 11.3, "axial_b_MHz": {"HSE06": -7.15, "DD-PBE0": -7.16, "r²SCAN": -7.18, "PBEsol": -6.98, "PBEsol on the mesh": -6.89}, "principal_values_in_HSE06_MHz": [-42.2, -27.8, -13.7], "quadrupole_coupling_eQVzz/h_MHz": {"HSE06": 2.63, "DD-PBE0": 2.63, "r²SCAN": 2.62, "PBEsol": 2.69, "PBEsol on the mesh": 2.68}, "η_in_HSE06": 0.79}, {"nucleus": "¹⁷O", "count": 1, "place_Å": "0.00 0.00 -2.08", "from_the_nearest_atom_with_the_most_spin_Å": 2.08, "neighbours": "3 Zn at 1.98 Å and 1 Rh at 2.08 Å", "spin_on_each_atom": {"HSE06": -0.024, "DD-PBE0": -0.024, "r²SCAN": -0.027, "PBEsol": -0.015, "PBEsol on the mesh": -0.016}, "spin_in_its_sphere_in_HSE06": {"p": -0.02}, "isotropic_a_MHz": {"HSE06": 0.94, "DD-PBE0": 0.87, "r²SCAN": 1.52, "PBEsol": -0.15, "PBEsol on the mesh": 0.12}, "core's_part_of_a_in_HSE06_MHz": -1.65, "axial_b_MHz": {"HSE06": 1.12, "DD-PBE0": 1.09, "r²SCAN": 1.36, "PBEsol": 0.61, "PBEsol on the mesh": 0.59}, "principal_values_in_HSE06_MHz": [3.19, -0.18, -0.18], "axis_of_b_in_HSE06": "0.00 0.00 1.00", "quadrupole_coupling_eQVzz/h_MHz": {"HSE06": -2.69, "DD-PBE0": -2.65, "r²SCAN": -2.5, "PBEsol": -2.31, "PBEsol on the mesh": -2.29}, "η_in_HSE06": 0.0}, {"nucleus": "¹⁷O", "count": 1, "place_Å": "0.00 0.00 2.07", "from_the_nearest_atom_with_the_most_spin_Å": 2.07, "neighbours": "3 Zn at 2.01 Å and 1 Rh at 2.07 Å", "spin_on_each_atom": {"HSE06": -0.002, "DD-PBE0": -0.002, "r²SCAN": -0.003, "PBEsol": 0.007, "PBEsol on the mesh": 0.005}, "spin_in_its_sphere_in_HSE06": {"p": -0.007}, "isotropic_a_MHz": {"HSE06": -0.28, "DD-PBE0": -0.36, "r²SCAN": -1.06, "PBEsol": -1.06, "PBEsol on the mesh": -0.78}, "core's_part_of_a_in_HSE06_MHz": -0.51, "axial_b_MHz": {"HSE06": 1.45, "DD-PBE0": 1.42, "r²SCAN": 1.7, "PBEsol": 1.05, "PBEsol on the mesh": 0.99}, "principal_values_in_HSE06_MHz": [2.61, -1.73, -1.73], "axis_of_b_in_HSE06": "0.00 0.00 1.00", "quadrupole_coupling_eQVzz/h_MHz": {"HSE06": -3.43, "DD-PBE0": -3.39, "r²SCAN": -3.24, "PBEsol": -3.11, "PBEsol on the mesh": -3.05}, "η_in_HSE06": 0.0}, {"nucleus": "¹⁷O", "count": 6, "place_Å": "4.87 0.94 -0.32", "from_the_nearest_atom_with_the_most_spin_Å": 4.97, "neighbours": "4 Zn at 1.96 to 1.98 Å", "spin_on_each_atom": {"HSE06": 0.004, "DD-PBE0": 0.004, "r²SCAN": 0.006, "PBEsol": 0.008, "PBEsol on the mesh": 0.007}, "spin_in_its_sphere_in_HSE06": {"p": 0.004}, "isotropic_a_MHz": {"HSE06": -1.46, "DD-PBE0": -1.49, "r²SCAN": -2.04, "PBEsol": -2.56, "PBEsol on the mesh": -3.13}, "core's_part_of_a_in_HSE06_MHz": 0.29, "axial_b_MHz": {"HSE06": -0.45, "DD-PBE0": -0.46, "r²SCAN": -0.58, "PBEsol": -0.67, "PBEsol on the mesh": -0.6}, "principal_values_in_HSE06_MHz": [-2.35, -1.02, -1.01], "axis_of_b_in_HSE06": "0.98 0.13 -0.12", "quadrupole_coupling_eQVzz/h_MHz": {"HSE06": -0.26, "DD-PBE0": -0.26, "r²SCAN": -0.25, "PBEsol": -0.24, "PBEsol on the mesh": -0.25}, "η_in_HSE06": 0.61}, {"nucleus": "⁶⁷Zn", "count": 3, "place_Å": "-1.71 0.99 -2.25", "from_the_nearest_atom_with_the_most_spin_Å": 2.99, "neighbours": "4 O at 1.94 to 2.01 Å", "spin_on_each_atom": {"HSE06": -0.001, "DD-PBE0": -0.001, "r²SCAN": -0.001, "PBEsol": 0.001, "PBEsol on the mesh": 0.001}, "spin_in_its_sphere_in_HSE06": {"s": -0.001, "p": -0.001, "d": 0.001}, "isotropic_a_MHz": {"HSE06": -1.8, "DD-PBE0": -1.81, "r²SCAN": -2.35, "PBEsol": -2.07, "PBEsol on the mesh": -2.15}, "axial_b_MHz": {"HSE06": 0.12, "DD-PBE0": 0.12, "r²SCAN": 0.12, "PBEsol": 0.1, "PBEsol on the mesh": 0.1}, "principal_values_in_HSE06_MHz": [-1.94, -1.9, -1.55], "axis_of_b_in_HSE06": "0.66 -0.38 0.65", "quadrupole_coupling_eQVzz/h_MHz": {"HSE06": 16.9, "DD-PBE0": 16.9, "r²SCAN": 16.5, "PBEsol": 16.4, "PBEsol on the mesh": 16.2}, "η_in_HSE06": 0.03}, {"nucleus": "⁶⁷Zn", "count": 6, "place_Å": "-3.32 -0.02 0.36", "from_the_nearest_atom_with_the_most_spin_Å": 3.34, "neighbours": "4 O at 1.96 to 1.97 Å", "spin_on_each_atom": {"HSE06": 0.006, "DD-PBE0": 0.007, "r²SCAN": 0.009, "PBEsol": 0.013, "PBEsol on the mesh": 0.013}, "spin_in_its_sphere_in_HSE06": {"p": 0.001, "d": 0.005}, "isotropic_a_MHz": {"HSE06": 0.92, "DD-PBE0": 1.05, "r²SCAN": 1.32, "PBEsol": 2.8, "PBEsol on the mesh": 3.38}, "axial_b_MHz": {"HSE06": -0.4, "DD-PBE0": -0.41, "r²SCAN": -0.52, "PBEsol": -0.62, "PBEsol on the mesh": -0.61}, "principal_values_in_HSE06_MHz": [1.69, 0.94, 0.13], "quadrupole_coupling_eQVzz/h_MHz": {"HSE06": 5.02, "DD-PBE0": 5.04, "r²SCAN": 5.17, "PBEsol": 5.51, "PBEsol on the mesh": 5.39}, "η_in_HSE06": 0.21}], "agreement_between_methods": {"about": "Each is against HSE06. The overlap is 1 − Σ|s − s′|/Σ(|s| + |s′|) over all atoms, and is 1 where their spins are the same. The counts and the mean are over the shells above that have a principal value of 5 MHz or more in HSE06, and the mean is of the changes' sizes, in the principal value whose axis lies nearest to that of HSE06's largest. DD-PBE0 has nearly HSE06's share of exact exchange in this host, so their agreement is little test.", "DD-PBE0": {"overlap_of_the_atoms'_spins": 1.0, "shells_with_the_same_sign_of_a": "2 of 2", "same_strongest_shell": true, "mean_change_in_the_largest_principal_value_percent": 1}, "r²SCAN": {"overlap_of_the_atoms'_spins": 0.97, "shells_with_the_same_sign_of_a": "2 of 2", "same_strongest_shell": true, "mean_change_in_the_largest_principal_value_percent": 7}, "PBEsol": {"overlap_of_the_atoms'_spins": 0.92, "shells_with_the_same_sign_of_a": "2 of 2", "same_strongest_shell": true, "mean_change_in_the_largest_principal_value_percent": 20}}, "host_crystal": {"space_group": "P6_3mc", "primitive_cell_Å": ["3.2354 0.0000 0.0000", "-1.6177 2.8020 0.0000", "0.0000 0.0000 5.2115"], "supercell_matrix": [[2, 4, -1], [1, -3, -1], [-4, -3, -1]], "nearest_image_Å": 12.4}, "run_times": ["a rough start in PBEsol or PBEsol+U, an HSE06 relaxation, and the couplings in HSE06 and then in the three other methods, and in PBEsol on a mesh, in VASP (140 atoms): 5,082 s on 32 vCPUs (Intel Xeon)."]}